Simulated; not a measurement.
{"formula": "Y5MgSe6", "space_group": "C2/m", "property": "orbital make-up of the electronic states", "method": {"name": "r²SCAN, with Löwdin's projections of the states", "program": "our DFT code", "known_error": "In our tests on 61 crystals, our DFT code and VASP agreed within 0.05 eV on a centre and 1 point on a share nine times in ten, but another choice of orbitals often changes a share by 10 to 60% of itself, and typically moves a centre by 0.1 eV, or by 0.3 for an early metal's d and 0.7 for a metal's p."}, "notes": ["Our DFT code projects the states on free atoms' orbitals, made orthogonal by Löwdin's method, and our own script averages over energy, so counts and shares are approximate.", "A shell's centre is the mean energy of the middle 80% of its filled states, over all its element's atoms, and its marks are the means around their 10% and 90% points. Its count includes its share of the bonds, so a formally empty shell has one too.", "Energies are from the Fermi level, and states are counted down to −17 eV. A shell may have gaps between its marks, so its centre is a mean and needn't be a level. Weight in a distant band can pull a mark far out, and the centre too.", "Densities of states are of both spins, and are converged to about 5%, except beside narrow peaks and in dips. Those at the Fermi level are averaged over about 0.1 eV, so beside a steep edge they take in its tail.", "The rest of the states lies in shells that aren't named, such as most elements' outer s, or in no orbital, as between the atoms. Most metals' empty p shells aren't projected on, so their neighbours' counts and shares take in part of that weight.", "The d shell of Y is wide enough to take in part of the neighbours' states, so its weight in the filled states and at the Fermi level can be too high.", "These states are calculated without spin–orbit coupling, which would split Se 4p."], "values": {"filled_shells": {"Y 4d": {"electrons_per_atom": 2.2, "centre_eV": null, "lower_mark_eV": null, "upper_mark_eV": -0.3}, "Se 4p": {"electrons_per_atom": 4.7, "centre_eV": -5.2, "lower_mark_eV": -6.5, "upper_mark_eV": -4.2}}, "states_at_the_fermi_level_per_eV_per_atom": 0.4, "mean_states_per_eV_per_atom_in_ranges_from_the_fermi_level": {"−1.5 to 0 eV": 0.26, "−0.3 to 0 eV": 0.39, "0 to 0.3 eV": 0.43, "0 to 1.5 eV": 0.62}, "shares_at_the_fermi_level_percent": {"Y 4d": 81, "Se 4p": 7, "the rest": 11}, "states_at_the_fermi_level_per_eV_per_atom_of_its_element": {"Y 4d": 0.77, "Se 4p": 0.059}}, "structure": {"cell": {"a": 6.988, "b": 12.188, "c": 6.995, "beta": 109.5}, "sites": [["Y", "2a", 0, 0, 0], ["Y", "4g", 0, 0.3282, 0], ["Y", "4h", 0, 0.1672, 0.5], ["Mg", "2d", 0, 0.5, 0.5], ["Se", "4i", 0.2636, 0, 0.7419], ["Se", "8j", 0.2394, 0.3408, 0.7412]], "relaxed_in": "r²SCAN", "starting_structure": "a calculated one from the Alexandria database"}, "ground_state": {"method": "r²SCAN", "program": "our DFT code", "energy_above_hull_meV_per_atom": 80, "magnetic_order": "none"}, "notes_on_the_results": {"notes": ["Part of Y 4d lies far down, among the s bands, which pull its lower mark down to −11.1 eV, and can pull its centre too, which comes out at −3.75 eV, so neither is given as a value.", "Within 1.5 eV of the Fermi level the density of states, per eV and atom and averaged over about 0.1 eV, is highest (0.98) at the upper end of that range. Within 1.5 eV of the Fermi level it is lowest (0.095) at the lower end of that range."]}, "run_times": {"this_property": ["Our DFT code, r²SCAN single point with density of states (12 atoms, 6×6×6 k-mesh, 1,440-point k-mesh for the density of states): 1.7 min on 16 vCPUs (Intel Xeon)."]}}